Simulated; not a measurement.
{"material": "amorphous SiO₂/largely crystalline HfO₂ with an oxide layer of 50% La and 50% Sm", "family": "dipole layers between amorphous silica and largely crystalline hafnia", "design": {"dopant": "La", "codopant": "Sm", "share": 50}, "added_cations_1e14_per_cm2": {"La": 3.63, "Sm": 3.63}, "method": "Learned potentials made this structure. NEP89 quenched the two films, and PET-MAD relaxed them, and then, with every mass set to 25 u, melted the middle of the stack at 5000 K, held it at 3200 K for 4.5 ps, cooled it to 1400 K in 9 ps and then to 100 K, and relaxed it. r²SCAN in our DFT code at 500 eV (PAW, Γ point, dipole correction) then relaxed it for up to 12 steps, towards 0.12 eV/Å. Atoms tagged 0 stayed where the potentials put them, and those tagged 2 moved as one body. The undoped stacks' and crystalline oxides' values were calculated beforehand in our DFT code, with the same PAW files. A threshold shift is the vacuum step of a blank, which is the same stack with a layer of HfO₂, less this stack's. The learned potential is poor for open 4f shells, so it melted Y in place of Sm, and only the DFT relaxation tells the two apart. There Sm is trivalent, with its 4f electrons held in the core, so their levels are left out of the gap.", "check_against_measurements": "This method missed its check: for six elements, differences between mean shifts were 0.32 V off, where 0.25 was allowed and predicting no change gives 0.44. That supports a large change's direction, and not its size. The other quantities are unchecked. No measured shift was compared for Sm.", "limits": "There is no silicon channel, gate metal or fixed charge, and the layer was put at the interface by hand. The potentials have no explicit long-range electrostatics. PET-MAD's energies favour large dipoles more than r²SCAN's do, so it probably exaggerates differences between layers. The slab's free faces can set its gap. The melt's height is fixed by an assumed volume for each oxide, which the added thickness mostly repeats.", "note": "This is one small glass. Its step scatters from glass to glass by 0.6 to 1.2 V, depending on the layer, so only the mean of many is a prediction. A state's shares are as our DFT code divides it among the atoms, and another division would give other shares.", "caution": "Some of these results are doubtful; see the notes after them.", "zero_of_the_shifts": "The blank only adds HfO₂ to HfO₂, which should shift nothing, yet its vacuum step lies 0.26 ± 0.05 V from that of the stack with no layer, for an unknown cause. So the zero of these shifts is unsure by about that much, and those from the blank were mostly more negative than the measured ones.", "threshold_shift_of_all_cells_V": {"mean": -0.546, "standard_error": 0.072, "cells": 128, "mean_from_the_stack_with_no_layer": -0.282}, "r2SCAN": {"vacuum_step_hafnia_less_silica_eV": -0.105, "slab_gap_eV": 4.387, "highest_filled_state_shares": {"O": 0.95, "Si": 0.0, "Hf": 0.03, "Sm": 0.01, "La": 0.01}, "lowest_empty_state_shares": {"O": 0.47, "Si": 0.03, "Hf": 0.13, "Sm": 0.03, "La": 0.33}, "threshold_shift_V": -0.349, "largest_force_left_eV_per_angstrom": 0.2, "dopants": {"La": {"effective_coordination_number": 5.19, "oxygen_bond_angstrom": 2.418, "share_of_its_oxygens_on_Si": 0.38, "share_of_its_oxygens_on_Hf": 0.56}, "Sm": {"effective_coordination_number": 5.38, "oxygen_bond_angstrom": 2.298, "share_of_its_oxygens_on_Si": 0.38, "share_of_its_oxygens_on_Hf": 0.56}}, "Si_O_Si_bridges": 43, "oxygens_on_one_Si": 10, "O_O_bonds": 0}, "structure_from_the_learned_potentials": {"cell_angstrom": [10.5, 10.5, 30.0], "elements": "O O Si Si Si O O O Si O O Si O O Si O Si O Si Si O O O O O Si O Si O O O O Si O Si Si O O Si O O O O Si O O O O O O Si O O Si O O O O O O Si O Si O Si Si O O O Si Si O O O O O O O Hf O O Hf O Hf O Hf Hf O Hf O Hf Hf O O Hf O O O Hf O O O O O O Hf O O Hf O O Hf O O Hf O Hf O Hf O Hf Hf Hf O Hf O Hf O O O Hf O O O O O O O O O Hf O O Hf Sm Sm La Sm O O O O O O O La O O Sm O La O La O", "tags": "11100011100110011011101000011110000000100010011110101111001111101011100022111121112122111221121122212221122111211111211112212211121212112211111211111111111111111111", "positions_angstrom": [[6.076, 8.573, 10.394], [10.315, 1.397, 9.456], [0.936, 6.817, 11.268], [5.177, 0.056, 7.12], [10.236, 8.836, 7.506], [8.065, 0.122, 8.819], [9.098, 2.816, 13.591], [1.505, 0.236, 10.829], [5.505, 2.208, 11.519], [1.141, 4.42, 7.899], [4.697, 5.555, 5.939], [2.562, 2.746, 12.186], [6.895, 2.399, 12.296], [2.021, 5.082, 5.535], [1.091, 3.98, 6.333], [1.11, 5.997, 9.88], [5.808, 7.273, 11.402], [6.965, 6.523, 7.083], [9.419, 0.016, 9.756], [4.854, 4.664, 9.732], [3.27, 4.728, 9.544], [5.476, 10.496, 8.683], [8.191, 6.549, 9.57], [4.266, 1.364, 6.721], [8.49, 2.088, 7.09], [3.159, 6.142, 6.065], [2.283, 10.496, 5.749], [5.178, 9.911, 10.135], [2.202, 4.185, 12.786], [2.083, 2.621, 10.584], [1.767, 6.583, 12.615], [9.384, 10.019, 6.71], [2.674, 8.983, 6.263], [4.204, 9.258, 6.84], [2.622, 1.268, 6.733], [8.585, 3.684, 6.746], [8.774, 4.814, 7.927], [2.877, 6.382, 7.652], [1.426, 1.398, 9.714], [6.706, 0.15, 6.514], [2.934, 7.616, 5.381], [1.292, 8.655, 7.094], [5.149, 7.913, 12.696], [8.154, 0.487, 7.241], [1.854, 2.555, 6.154], [9.063, 10.376, 11.311], [5.392, 3.244, 10.294], [4.135, 10.056, 14.66], [5.272, 5.94, 10.676], [9.471, 7.399, 7.313], [2.583, 9.657, 14.534], [7.084, 4.106, 6.156], [7.355, 7.016, 11.931], [7.879, 3.592, 12.887], [5.608, 0.596, 11.181], [1.189, 5.503, 15.034], [10.009, 3.853, 5.9], [5.543, 4.683, 8.303], [2.248, 9.465, 12.94], [9.872, 6.677, 11.632], [8.461, 6.117, 11.119], [1.882, 1.688, 13.115], [2.298, 9.453, 11.338], [2.164, 1.002, 8.293], [2.172, 5.491, 13.757], [2.068, 5.464, 8.716], [8.24, 4.584, 11.607], [3.692, 9.453, 10.529], [4.192, 2.538, 12.397], [8.352, 6.4, 7.945], [6.032, 5.204, 6.829], [10.206, 9.215, 9.086], [9.392, 3.277, 22.974], [1.886, 10.138, 22.356], [9.358, 1.364, 20.832], [7.901, 6.768, 19.437], [9.76, 10.312, 18.862], [2.902, 3.271, 18.88], [3.329, 8.538, 22.804], [6.785, 9.544, 14.989], [7.832, 4.403, 20.967], [9.29, 8.179, 18.754], [9.97, 8.622, 24.619], [6.004, 3.797, 21.748], [1.917, 1.543, 24.28], [3.098, 1.501, 22.618], [8.126, 1.096, 19.136], [5.034, 5.652, 21.781], [6.562, 6.608, 17.429], [4.146, 3.32, 22.77], [8.703, 1.359, 22.77], [0.462, 10.386, 20.663], [4.81, 5.04, 17.261], [6.827, 4.694, 23.515], [5.928, 0.007, 21.64], [1.867, 9.761, 19.03], [9.783, 6.972, 22.733], [7.229, 7.684, 24.545], [5.954, 6.558, 23.594], [8.168, 2.92, 18.53], [9.897, 10.113, 22.479], [1.521, 3.494, 22.481], [1.998, 8.589, 24.434], [6.764, 1.952, 22.198], [7.964, 5.165, 17.38], [0.643, 6.864, 24.194], [1.74, 6.753, 22.495], [1.603, 1.585, 20.762], [6.358, 7.622, 20.608], [2.578, 5.1, 20.661], [1.909, 4.969, 24.503], [4.471, 1.938, 19.189], [9.218, 9.424, 14.091], [7.082, 4.287, 14.092], [8.618, 9.685, 16.001], [7.513, 0.511, 17.249], [8.736, 5.181, 22.735], [5.835, 2.426, 15.999], [1.264, 3.51, 20.291], [5.254, 6.779, 19.127], [1.287, 6.808, 20.352], [3.04, 5.114, 22.795], [0.529, 3.326, 24.175], [5.157, 9.277, 20.044], [8.399, 8.481, 23.14], [9.912, 1.361, 24.462], [3.68, 8.777, 18.841], [10.406, 5.136, 20.834], [3.89, 0.514, 17.915], [7.396, 10.274, 23.138], [3.994, 5.161, 19.027], [9.933, 5.152, 24.515], [9.652, 1.006, 15.923], [5.413, 8.329, 22.357], [7.459, 6.836, 22.16], [2.953, 8.04, 20.818], [3.958, 6.705, 23.856], [4.324, 10.462, 23.042], [5.298, 3.761, 19.812], [7.618, 9.214, 20.772], [8.945, 4.763, 19.205], [4.208, 1.235, 20.942], [6.192, 6.421, 15.517], [0.704, 10.211, 24.068], [1.18, 6.959, 16.621], [5.443, 0.239, 16.326], [8.114, 2.922, 16.124], [4.696, 7.793, 14.875], [3.698, 5.742, 14.287], [4.777, 8.477, 17.116], [1.416, 8.256, 10.803], [0.091, 3.571, 18.734], [6.291, 1.073, 19.74], [7.76, 8.27, 17.342], [0.002, 8.352, 20.464], [10.402, 0.874, 13.446], [2.455, 8.202, 15.282], [10.271, 8.664, 16.893], [5.206, 4.422, 15.186], [10.418, 6.496, 18.558], [7.401, 9.473, 12.765], [2.562, 6.816, 18.525], [1.112, 0.672, 17.349], [1.559, 0.161, 15.232]]}, "structure_after_r2SCAN": {"cell_angstrom": [10.5, 10.5, 30.0], "elements": "O O Si Si Si O O O Si O O Si O O Si O Si O Si Si O O O O O Si O Si O O O O Si O Si Si O O Si O O O O Si O O O O O O Si O O Si O O O O O O Si O Si O Si Si O O O Si Si O O O O O O O Hf O O Hf O Hf O Hf Hf O Hf O Hf Hf O O Hf O O O Hf O O O O O O Hf O O Hf O O Hf O O Hf O Hf O Hf O Hf Hf Hf O Hf O Hf O O O Hf O O O O O O O O O Hf O O Hf Sm Sm La Sm O O O O O O O La O O Sm O La O La O", "tags": "11100011100110011011101000011110000000100010011110101111001111101011100022111121112122111221121122212221122111211111211112212211121212112211111211111111111111111111", "positions_angstrom": [[5.99, 8.534, 10.29], [10.351, 1.412, 9.445], [0.965, 6.883, 11.161], [5.177, 0.056, 7.12], [10.236, 8.836, 7.506], [8.065, 0.122, 8.819], [9.328, 2.811, 13.425], [1.362, 0.082, 10.807], [5.698, 2.237, 11.44], [1.141, 4.42, 7.899], [4.697, 5.555, 5.939], [2.785, 2.576, 12.152], [7.13, 2.614, 12.014], [2.021, 5.082, 5.535], [1.091, 3.98, 6.333], [1.017, 6.0, 9.804], [5.786, 7.237, 11.31], [6.965, 6.523, 7.083], [9.436, 0.041, 9.749], [4.835, 4.609, 9.711], [3.244, 4.737, 9.572], [5.476, 10.496, 8.683], [8.155, 6.591, 9.54], [4.266, 1.364, 6.721], [8.49, 2.088, 7.09], [3.159, 6.142, 6.065], [2.283, 10.496, 5.749], [5.248, 9.979, 10.169], [2.199, 3.978, 12.638], [2.322, 2.4, 10.561], [1.56, 6.376, 12.541], [9.384, 10.019, 6.71], [2.674, 8.983, 6.263], [4.204, 9.258, 6.84], [2.622, 1.268, 6.733], [8.585, 3.684, 6.746], [8.774, 4.814, 7.927], [2.877, 6.382, 7.652], [1.458, 1.299, 9.732], [6.706, 0.15, 6.514], [2.934, 7.616, 5.381], [1.292, 8.655, 7.094], [5.041, 7.855, 12.546], [8.154, 0.487, 7.241], [1.854, 2.555, 6.154], [9.077, 10.432, 11.298], [5.321, 3.134, 10.16], [4.131, 9.91, 14.567], [5.325, 5.835, 10.669], [9.471, 7.399, 7.313], [2.557, 9.592, 14.547], [7.084, 4.106, 6.156], [7.333, 7.024, 11.88], [8.133, 3.663, 12.792], [5.884, 0.618, 11.169], [1.076, 5.159, 14.868], [10.009, 3.853, 5.9], [5.543, 4.683, 8.303], [2.097, 9.336, 12.973], [9.878, 7.13, 11.43], [8.555, 6.277, 11.08], [2.231, 1.426, 13.046], [2.361, 9.467, 11.39], [2.164, 1.002, 8.293], [2.064, 5.268, 13.612], [2.068, 5.464, 8.716], [8.597, 4.762, 11.633], [3.758, 9.852, 10.706], [4.447, 2.596, 12.432], [8.352, 6.4, 7.945], [6.032, 5.204, 6.829], [10.206, 9.215, 9.086], [9.331, 3.093, 22.802], [1.826, 9.954, 22.183], [9.336, 1.213, 20.678], [7.848, 6.604, 19.293], [9.7, 10.153, 18.705], [2.793, 3.05, 18.663], [3.268, 8.354, 22.631], [6.915, 9.45, 14.873], [7.743, 4.254, 20.807], [9.219, 8.02, 18.625], [9.91, 8.438, 24.446], [5.934, 3.624, 21.579], [1.856, 1.359, 24.108], [3.037, 1.318, 22.445], [8.083, 0.959, 19.01], [4.979, 5.479, 21.618], [6.532, 6.524, 17.27], [4.085, 3.136, 22.598], [8.643, 1.175, 22.597], [0.404, 10.201, 20.492], [4.631, 4.846, 17.008], [6.767, 4.51, 23.342], [5.865, -0.198, 21.452], [1.786, 9.625, 18.882], [9.722, 6.788, 22.56], [7.169, 7.501, 24.373], [5.893, 6.374, 23.421], [8.082, 2.8, 18.454], [9.836, 9.929, 22.306], [1.461, 3.31, 22.308], [1.937, 8.406, 24.262], [6.728, 1.748, 21.902], [7.948, 5.051, 17.229], [0.582, 6.68, 24.021], [1.68, 6.569, 22.323], [1.564, 1.403, 20.534], [6.275, 7.418, 20.442], [2.512, 4.907, 20.47], [1.849, 4.785, 24.331], [4.417, 1.773, 19.043], [9.358, 9.434, 14.004], [7.282, 4.224, 14.027], [8.735, 9.627, 15.909], [7.64, 0.47, 17.083], [8.676, 4.997, 22.562], [5.909, 2.268, 15.839], [1.191, 3.332, 20.13], [5.232, 6.508, 18.968], [1.214, 6.618, 20.208], [2.98, 4.93, 22.622], [0.468, 3.142, 24.002], [5.072, 9.066, 19.874], [8.339, 8.297, 22.968], [9.852, 1.177, 24.29], [3.564, 8.61, 18.696], [10.325, 4.926, 20.7], [3.749, 0.37, 17.771], [7.336, 10.091, 22.966], [3.914, 4.978, 18.786], [9.872, 4.968, 24.343], [9.76, 0.978, 15.811], [5.353, 8.145, 22.184], [7.395, 6.664, 21.992], [2.879, 7.871, 20.648], [3.898, 6.521, 23.683], [4.264, 10.278, 22.869], [5.201, 3.588, 19.644], [7.541, 9.038, 20.595], [8.868, 4.621, 19.069], [4.182, 1.07, 20.79], [6.189, 6.255, 15.375], [0.644, 10.027, 23.896], [1.088, 6.695, 16.474], [5.505, 0.054, 16.296], [8.173, 2.821, 16.035], [4.594, 7.604, 14.738], [3.566, 5.601, 14.133], [4.758, 8.26, 17.032], [1.897, 8.107, 10.709], [0.04, 3.371, 18.539], [6.19, 0.813, 19.405], [7.65, 8.218, 17.257], [-0.041, 8.182, 20.313], [10.576, 0.866, 13.431], [2.355, 8.134, 15.271], [10.139, 8.385, 16.757], [5.206, 4.196, 14.912], [10.351, 6.306, 18.482], [7.522, 9.387, 12.712], [2.509, 6.647, 18.392], [1.226, 0.863, 17.385], [1.651, 0.172, 15.284]]}, "notes_on_the_results": {"known_limit": "Where our DFT code holds a lanthanide's 4f shell in the core, it uses pslibrary's PAW files with an added f projector. That projector was set by agreement with VASP, so a repeat in VASP isn't wholly independent. "}, "run_times": ["melt and quench of 2 cells with the learned potential PET-MAD, 64 runs (164 atoms): 2,513 to 6,662 s each on 4 vCPUs (AMD EPYC, Intel Xeon).", "r²SCAN relaxation in our DFT code, 128 runs (164 atoms): 166 to 1,082 s each on 16 vCPUs (AMD EPYC, Intel Xeon).", "HSE06 single point in our DFT code, 4 runs (164 atoms): 564 to 1,004 s each on 16 vCPUs (AMD EPYC, Intel Xeon)."]}